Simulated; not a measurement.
{"title": "Selective deposition: binding and first reactions of BuSH [butanethiol] on AlN(0001), with NH₂ on three in four of the top Al atoms and NH₃ on the rest", "notation": "A star marks what is bound to the surface.", "series": [{"series": "Selective deposition: BuSH [butanethiol] on each surface", "what_changes": "the surface"}, {"series": "Selective deposition: each inhibitor on AlN(0001), with NH₂ on three in four of the top Al atoms and NH₃ on the rest", "what_changes": "the inhibitor"}], "method": {"slab": "The slab was cut from the bulk crystal, with 4 bilayers, and H on three in four of the back's N atoms, which fills its bands. The lowest 2 bilayers and those H are held. The best arrangements from annealing with the learned potential PET-MAD-S were at most 0.01 eV lower in DFT. For this record DFT relaxed all but the 57 held atoms of the slab's 144 (Al₄₈N₆₀H₃₆), in a periodic cell of 10.75 by 10.75 Å at 120° (1.00 nm²) that is 32.5 Å high.", "dft": "Plane-wave PAW DFT, with a cutoff of 510 eV (around which the plane waves fade out), the Γ point alone, Gaussian smearing of 0.01 eV and a dipole correction. Each gas is one molecule in a box, at the same cutoff. Structures were converged on r²SCAN+rVV10's own forces, to 0.03 eV/Å unless a doubt says otherwise, by our optimiser, in which a learned potential only chooses the next point. Each energy is then a single point with a search for lower electronic states, magnetic ones included. The values in HSE06-D3(BJ), optB88-vdW, rev-vdW-DF2 and ωB97M-V are such single points on r²SCAN+rVV10's structures, and not those methods' own minima or saddles. ωB97M-V was run only where r²SCAN+rVV10 gives the slab a gap of over 1.2 eV in all the states concerned.", "search_for_poses": "Poses of the whole molecule were proposed by the learned potential PET-MAD-S 1.6.0 and another learned potential, from 240 starts and by brief heating. DFT relaxed 6 of the lowest. The bound state is the lowest that stayed whole, of those and of the reactions' own starts, and a lower one may exist.", "search_for_reactions": "The sorts of reaction were chosen by rule, from the molecule's groups and the face's sites. Each was searched with the potential PET-MAD (PET-MAD-S 1.6, learned from r²SCAN without spin), with D3(BJ) added, from many docked starts at a few sites of each kind and from the lowest poses, by climbing from half-made bonds and by driving them. A second search with a learned potential proposed further paths. DFT followed the likeliest paths of the likeliest sorts, going by their tops and by how firmly their products are held. A product is its own path's, and a lower one may lie at another site. A saddle has a negative curvature in DFT, and was followed down on both sides. No barrier was searched for between the gas, the bound state and a path's own start. A lower path, or another reaction altogether, may exist.", "warnings": "The optimiser's points go through the program's interface for dynamics, which can warn of a trajectory's energy whenever the search jumps to an unrelated structure. A real change of electronic state at a given structure shows against its single point, and is then listed as a doubt.", "states": "All of these are r²SCAN+rVV10's, unless a key names another method. An atom's number is its place in the cell, and a bonded neighbour is any atom within about 1.3 times the sum of the covalent radii, which at a saddle can be a mere contact. Energies count from the surface before the step, with any arriving gas far away. An imaginary wavenumber is from DFT's curvature along a direction that the optimiser's model gave, so its size is a lower limit. A slab's gap and edges are those of the whole thin slab at its k-points, surface states and underside included, so they aren't the material's own. Where a molecule has no bound empty level, its LUMO is a state of its box. The dipole is the whole cell's, and is positive where its positive end is on top. Lists of vibrations hold the other atoms still, and so can give a smaller imaginary one. Positions are those of the molecule and the atoms that hold it, with the vacuum along +z."}, "known_errors": ["This method's transition states missed our check against measurements: r²SCAN+rVV10 put 18 of 19, mostly of small molecules on silicon and metals, lower against the gas than experiments do, and was off by 0.38 eV on average (76% of their mean size, or 3.7 decades in a rate at 250 °C), and rev-vdW-DF2 by 0.30 eV (59%). A second check judged r²SCAN+rVV10's mean errors by pass marks that we fixed beforehand. Its measurements are mostly of small molecules, and its desorptions mostly of weakly bound ones, near 200 K. The 55 free-energy barriers to desorption from metals were 22% off, mostly too high, which passes, but is no better than guessing one value for all (rev-vdW-DF2 was 30% off, mostly too low, and misses). Without Au and Ag r²SCAN+rVV10's error is 32%, which would miss. The 31 on bare oxides and graphite were 18% off, which passes (rev-vdW-DF2 was 29% off, and misses). The 20 prefactors of desorption were 1.5 decades off, mostly too high, which only just passes, but is no better than guessing one value for all. The 16 free-energy barriers to a first reaction on metals were 26% off, mostly too low, which misses (rev-vdW-DF2 was 26% off, mostly too low, and misses). The 14 free-energy barriers to a layer's decomposition on metals were 51% off, mostly too high, which misses, and is no better than guessing one value for all (rev-vdW-DF2 was 50% off, and misses). The worst was four times too high, in a perfect layer that left its fragments no free site, and 3 more layers gave no value. The 10 chances that a precursor reacts at a collision were 4.2 decades off, too high in 8, which misses, and is no better than guessing one value for all (rev-vdW-DF2 was 4.0 decades off, too high in 8, and misses). About half of those references are our estimates from the dose that saturates a face, whereas the calculation is for its best site. The 12 chances that H₂ or CH₄ reacts at a collision with a metal were 1.6 decades off, too high in 12, which passes (rev-vdW-DF2 was 1.0 decades off, too high in 10, and passes). The 43 full layers' densities were 27% off, which misses. On metals the outcome was right for 42 of 43 molecules that react on heating, and 18 of 27 that leave whole, which misses. Another 5 of its slowest cases hadn't ended. No rate was checked for a precursor of Mo, Ru or Hf, on a native oxide, or for any precursor on a layer.", "In r²SCAN+rVV10, 39 bound states moved by 0.02 eV on average (1% of the binding), and by 0.2 eV at most. The tops of 34 fastest reactions moved by 0.11 eV (11% of the barrier): four were lower by 0.1 to 0.5 eV, and three were higher, the worst by 0.8 and 1.2 eV. Once a slower reaction's top fell by 0.5 eV, which made it the fastest. Both searches share their potentials and their rules for sites, so they can miss the same path.", "Outside the rates, energies are electronic ones, extrapolated to no smearing, with no zero-point, thermal or entropy terms and no spin–orbit coupling. They hold for this slab and coverage, and the slab's size wasn't varied for this case.", "The face is one ideal slab, without steps, defects or impurities other than any that its description names, and it carries one such molecule in each cell.", "These are calculated steps on ideal slabs, and no forecast of whether or where a film grows, even where the methods agree. A rule that we built on such steps called 22 of 50 published cases of selective deposition rightly (44%), where always saying “no selectivity” gets 25."], "doubts": ["Some of these results are doubtful; see the notes after them."], "binding": {"value": {"quantity": "adsorption energy, which is negative where it binds. With its sign turned it's the barrier to desorption, if none lies in the way of adsorption", "eV": {"r²SCAN+rVV10": -0.55, "HSE06-D3(BJ)": -0.57, "optB88-vdW": -0.66, "rev-vdW-DF2": -0.48, "ωB97M-V": -0.57}, "agreement": "The slab's 5 methods with dispersion agree on the sign, and span 0.18 eV, or 33% of r²SCAN+rVV10's value."}, "relaxed_poses_above_the_lowest_in_r²SCAN+rVV10_eV": "0.00, 0.00, 0.00, 0.03, 0.09, 0.18. These are the relaxations' own energies, before any search for a lower magnetic state.", "held_by": "1 hydrogen bond between its H and the face's N", "shortest_distances_Å": {"its H to the face's N": 2.36}, "states": {"the surface alone": {"bonded_neighbours_Å": {"N110": "H112 1.01, H111 1.02, Al86 1.86", "H120": "N119 1.01"}, "bader_charges_e": {"N110": -1.53, "H120": 0.36}, "gap_eV": {"r²SCAN+rVV10": 2.88, "HSE06-D3(BJ)": 3.47}, "band_edges_from_the_vacuum_eV": {"r²SCAN+rVV10": {"highest_filled": -5.23, "lowest_empty": -2.35}, "HSE06-D3(BJ)": {"highest_filled": -5.87, "lowest_empty": -2.41}}, "dipole_e_Å": -0.86}, "the free molecule": {"bonded_neighbours_Å": {"S149": "H159 1.34, C148 1.82", "H159": "S149 1.34"}, "bader_charges_e": {"S149": 0.0, "H159": -0.06}, "homo_lumo_gap_eV": {"r²SCAN+rVV10": 5.37, "HSE06-D3(BJ)": 5.76}}, "the bound molecule": {"bonded_neighbours_Å": {"N110": "H112 1.01, H111 1.02, Al86 1.87", "H120": "N119 1.01", "S149": "H159 1.35, C148 1.82", "H159": "S149 1.35"}, "bader_charges_e": {"N110": -1.53, "H120": 0.36, "S149": -0.07, "H159": 0.0, "sum over the atoms from the gas": -0.02}, "gap_eV": {"r²SCAN+rVV10": 2.88, "HSE06-D3(BJ)": 3.46}, "dipole_e_Å": -0.97}}, "vibrations": {"method": "r²SCAN+rVV10, harmonic, with imaginary wavenumbers written as negative", "moving_atoms": "C4H10S", "zero_point_energy_less_the_reactants_eV": 0.03, "wavenumbers_per_cm": [3096, 3083, 3077, 3049, 3024, 3017, 3014, 3004, 2990, 2554, 1498, 1489, 1483, 1471, 1462, 1397, 1373, 1325, 1322, 1304, 1250, 1229, 1138, 1107, 1063, 1024, 970, 902, 872, 766, 732, 713, 422, 397, 336, 261, 162, 159, 134, 112, 71, 66, 34, 28, 9]}, "positions_Å": "Al86 -0.90 7.75 15.06; N110 -0.86 7.65 16.93; H111 -0.02 8.16 17.22; H112 -1.62 8.17 17.37; N119 1.96 6.37 16.92; H120 1.13 6.43 17.51; C145 1.06 11.53 20.38; C146 1.71 10.15 20.43; C147 0.68 9.03 20.35; C148 1.32 7.65 20.31; S149 0.12 6.29 20.19; H150 0.46 11.64 19.47; H151 0.39 11.68 21.22; H152 1.81 12.33 20.38; H153 2.29 10.05 21.36; H154 2.43 10.04 19.61; H155 -0.01 9.09 21.20; H156 0.07 9.16 19.45; H157 1.88 7.45 21.22; H158 2.02 7.58 19.47; H159 -0.49 6.75 19.08"}, "reactions": [{"sort": "condensation of its S–H with the face's N–H group", "equation": "NH₂* + BuSH → SBu* + NH₃", "reacting_bonds": {"where_the_path's_search_began": "in place of an NH₂ bonded to one Al, with the molecule's hydrogen going straight to the NH₂", "bonds_to_form": ["H159–N133", "Al93–S149"], "bonds_to_break": ["S149–H159"], "bonds_free_to_break_or_stay": ["Al93–N133"]}, "outcome": "Two saddles were found on the path.", "doubts": ["Some of these results are doubtful; see the notes after them."], "values": [{"quantity": "barrier, from the bound molecule to the highest saddle", "eV": {"r²SCAN+rVV10": 1.98, "HSE06-D3(BJ)": 1.99, "optB88-vdW": 1.9, "rev-vdW-DF2": 1.87}, "agreement": "The slab's 4 methods with dispersion span 0.12 eV, or 6% of r²SCAN+rVV10's value."}, {"quantity": "energy of the highest saddle, from the reactants apart", "eV": {"r²SCAN+rVV10": 1.43, "HSE06-D3(BJ)": 1.43, "optB88-vdW": 1.24, "rev-vdW-DF2": 1.39}, "agreement": "The slab's 4 methods with dispersion agree on the sign, and span 0.19 eV, or 13% of r²SCAN+rVV10's value."}, {"quantity": "reaction energy with all the products on the surface, from the reactants apart", "eV": {"r²SCAN+rVV10": -0.04, "HSE06-D3(BJ)": -0.24, "optB88-vdW": -0.14, "rev-vdW-DF2": -0.04}, "agreement": "The slab's 4 methods with dispersion agree on the sign, and span 0.20 eV, about a value near zero."}, {"quantity": "reaction energy with the by-product in the gas, from the reactants apart", "eV": {"r²SCAN+rVV10": 0.23, "HSE06-D3(BJ)": 0.03, "optB88-vdW": 0.18, "rev-vdW-DF2": 0.22}, "agreement": "The slab's 4 methods with dispersion agree on the sign, and span 0.20 eV, or 87% of r²SCAN+rVV10's value."}, {"quantity": "desorption energy of the by-product, which includes the surface's relaxation afterwards, with no barrier searched for", "eV": {"r²SCAN+rVV10": 0.27, "HSE06-D3(BJ)": 0.28, "optB88-vdW": 0.32, "rev-vdW-DF2": 0.26}, "agreement": "The slab's 4 methods with dispersion agree on the sign, and span 0.06 eV, or 22% of r²SCAN+rVV10's value."}], "notes": ["Where two minima follow each other on the path, the saddle between them wasn't located. They can differ in conformation or in bonding."], "states": [{"state": "the path's start", "is": "a minimum", "energy_eV": -0.43, "lengths_Å": {"H159–N133": 2.8, "Al93–S149": 5.72, "S149–H159": 1.34, "Al93–N133": 1.85}, "bonded_neighbours_Å": {"Al93": "N133 1.85, N77 1.89, N81 1.90, N80 1.90", "N133": "H135 1.01, H134 1.01, Al93 1.85", "S149": "H159 1.34, C148 1.82", "H159": "S149 1.34"}, "bader_charges_e": {"Al93": 2.5, "N133": -1.51, "S149": -0.01, "H159": -0.05, "sum over the atoms from the gas": -0.01}, "gap_eV": {"r²SCAN+rVV10": 2.97, "HSE06-D3(BJ)": 3.56}, "dipole_e_Å": -0.88}, {"state": "saddle 1", "is": "a saddle", "energy_eV": 0.1, "lengths_Å": {"H159–N133": 1.32, "Al93–S149": 4.67, "S149–H159": 1.67, "Al93–N133": 1.91}, "angles_deg": {"S149–H159–N133": 167, "Al93–N133–H159": 140, "H159–S149–Al93": 10, "N133–Al93–S149": 21}, "imaginary_wavenumber_per_cm": 805, "bonded_neighbours_Å": {"Al93": "N80 1.88, N77 1.88, N81 1.90, N133 1.91", "N133": "H135 1.02, H134 1.02, H159 1.32, Al93 1.91", "S149": "H159 1.67, C148 1.83", "H159": "N133 1.32, S149 1.67"}, "bader_charges_e": {"Al93": 2.5, "N133": -1.43, "S149": -0.5, "H159": 0.36}, "gap_eV": {"r²SCAN+rVV10": 1.85, "HSE06-D3(BJ)": 2.27}, "dipole_e_Å": -1.31}, {"state": "intermediate 1", "is": "a minimum", "energy_eV": -0.15, "lengths_Å": {"H159–N133": 1.08, "Al93–S149": 4.74, "S149–H159": 2.08, "Al93–N133": 1.92}}, {"state": "intermediate 2", "is": "a minimum", "energy_eV": 0.16, "lengths_Å": {"H159–N133": 1.03, "Al93–S149": 4.8, "S149–H159": 2.28, "Al93–N133": 1.92}}, {"state": "saddle 2", "is": "a saddle", "energy_eV": 1.43, "lengths_Å": {"H159–N133": 1.02, "Al93–S149": 5.35, "S149–H159": 2.48, "Al93–N133": 3.4}, "angles_deg": {"S149–H159–N133": 116, "Al93–N133–H159": 105, "H159–S149–Al93": 40, "N133–Al93–S149": 32}, "imaginary_wavenumber_per_cm": 82, "bonded_neighbours_Å": {"Al93": "N77 1.82, N80 1.82, N81 1.83", "N133": "H135 1.02, H159 1.02, H134 1.02", "S149": "C148 1.82", "H159": "N133 1.02"}, "bader_charges_e": {"Al93": 2.46, "N133": -1.15, "S149": -0.63, "H159": 0.4}, "gap_eV": {"r²SCAN+rVV10": 0.59, "HSE06-D3(BJ)": 0.93}, "dipole_e_Å": -1.78}, {"state": "the path's end", "is": "a minimum", "energy_eV": -0.04, "lengths_Å": {"H159–N133": 1.01, "Al93–S149": 2.41, "S149–H159": 6.21, "Al93–N133": 6.61}, "bonded_neighbours_Å": {"Al93": "N77 1.88, N80 1.88, N81 1.90, S149 2.41", "N133": "H135 1.01, H134 1.01, H159 1.01", "S149": "C148 1.83, Al93 2.41", "H159": "N133 1.01"}, "bader_charges_e": {"Al93": 2.46, "N133": -1.06, "S149": -0.77, "H159": 0.36}, "gap_eV": {"r²SCAN+rVV10": 2.56, "HSE06-D3(BJ)": 3.06}, "dipole_e_Å": -0.57}, {"state": "the surface after the step", "is": "a minimum", "lengths_Å": {"Al93–S149": 2.39}, "bonded_neighbours_Å": {"Al93": "N77 1.88, N80 1.88, N81 1.90, S149 2.39", "S149": "C148 1.83, Al93 2.39"}, "bader_charges_e": {"Al93": 2.46, "S149": -0.79}, "gap_eV": {"r²SCAN+rVV10": 2.52, "HSE06-D3(BJ)": 3.02}, "band_edges_from_the_vacuum_eV": {"r²SCAN+rVV10": {"highest_filled": -4.81, "lowest_empty": -2.29}, "HSE06-D3(BJ)": {"highest_filled": -5.4, "lowest_empty": -2.38}}, "dipole_e_Å": -0.83}, {"state": "the leaving gas", "is": "a molecule of NH₃", "lengths_Å": {"H159–N133": 1.01}, "bonded_neighbours_Å": {"N133": "H159 1.01, H135 1.01, H134 1.01", "H159": "N133 1.01"}, "bader_charges_e": {"N133": -1.05, "H159": 0.35}, "homo_lumo_gap_eV": {"r²SCAN+rVV10": 6.23, "HSE06-D3(BJ)": 6.76}}], "vibrations_at_its_top": {"method": "r²SCAN+rVV10, harmonic, with imaginary wavenumbers written as negative", "moving_atoms": "C4H14NS", "zero_point_energy_less_the_reactants_eV": 0.06, "wavenumbers_per_cm": [3483, 3477, 3422, 3350, 3090, 3072, 3049, 3026, 3023, 3003, 2989, 2961, 2943, 2924, 1677, 1660, 1497, 1488, 1481, 1470, 1455, 1395, 1359, 1311, 1310, 1302, 1289, 1269, 1219, 1214, 1171, 1105, 1076, 1058, 1053, 1018, 901, 894, 764, 750, 720, 615, 406, 390, 361, 347, 274, 264, 259, 211, 179, 171, 157, 142, 114, 80, 60, 44, 16, -50]}, "positions_Å": {"saddle 2": "N77 6.25 -1.55 14.43; N80 8.96 -0.01 14.46; N81 6.27 1.56 14.45; Al93 7.16 -0.01 14.77; N133 6.66 0.10 18.13; H134 7.09 -0.78 17.85; H135 6.14 -0.14 18.97; C145 13.91 1.67 20.52; C146 13.18 0.33 20.46; C147 11.68 0.48 20.25; C148 10.95 -0.84 20.07; S149 9.18 -0.69 19.67; H150 13.77 2.24 19.60; H151 13.53 2.28 21.34; H152 14.99 1.54 20.67; H153 13.37 -0.23 21.38; H154 13.61 -0.28 19.66; H155 11.24 1.02 21.10; H156 11.49 1.12 19.38; H157 11.06 -1.44 20.97; H158 11.46 -1.42 19.27; H159 7.45 0.64 18.49", "the surface after the step": "N77 6.27 -1.55 14.47; N80 8.94 0.00 14.45; N81 6.29 1.54 14.50; Al93 7.17 -0.03 15.10; C145 9.76 -0.09 22.00; C146 8.76 -0.80 21.09; C147 8.43 0.03 19.85; C148 7.46 -0.70 18.93; S149 7.03 0.30 17.46; H150 10.69 0.11 21.47; H151 9.36 0.86 22.35; H152 9.99 -0.70 22.88; H153 7.83 -1.01 21.64; H154 9.16 -1.77 20.78; H155 8.02 1.00 20.14; H156 9.36 0.24 19.30; H157 6.52 -0.89 19.46; H158 7.86 -1.67 18.64"}, "notes_on_the_results": {"doubts": ["At saddle 2 none of the step's own bonds is clearly forming or breaking: each is either well beyond a bond's length or little changed by the unstable mode, in which H159 moves most. So it's either a very loose saddle or that of another motion on the way, such as a group's turning. Values that rest on it are this path's, and a better path may lie lower."]}}], "rates": {"about": "Rates are by transition-state theory, from each named method's energies on r²SCAN+rVV10's structures, with a value for each temperature. The spread is the range of the methods' logarithms. rev-vdW-DF2 and optB88-vdW are close kin, so their agreement shows little. Gases are ideal, with their translation, rigid rotation, symmetry number and spin. Calculated vibrations are r²SCAN+rVV10's harmonic ones, of the whole molecule and of the surface's light atoms that it engages. A small imaginary one counts as real, and any under 50 cm⁻¹ is raised to that. Every site is taken to cover 0.2 nm², to match the calculated one, to ignore its neighbours and to trap each molecule that strikes it while it's empty. Desorption follows from that by detailed balance. “At once” marks a constant over kT/h, about 10¹³ s⁻¹, where this theory fails and no spread is given. A reaction's rate is how fast an unreacted site is converted for good, if that were its only reaction. A product can fall back until its by-product leaves, or until a further step uses it up, which is assumed to take a second. Only the time that a site spends unreacted is counted, so a rate can exceed that step's. The rate includes the wait for a molecule, so it can't exceed the collisions, and methods that all reach that limit may still differ on the barrier. Tunnelling, other conformers and a weakly bound molecule's free gliding are left out, so the spread isn't the whole error. These are single steps on an ideal face, and not rates of growth.", "celsius": [150, 250, 350, 450], "gas_pressure_Pa": 10, "log10_collisions_with_a_site_per_second": [4.4, 4.4, 4.3, 4.3], "the_whole_molecule": {"vibrations": "calculated", "entropy_of_adsorption_J_per_mol_K_at_250_C_and_1_bar": -170, "desorption": {"log10_prefactor_per_second_at_250_C": 17.1, "arrhenius_activation_energy_eV_at_250_C": {"r²SCAN+rVV10": 0.44, "optB88-vdW": 0.55, "HSE06-D3(BJ)": 0.46, "ωB97M-V": 0.47}, "log10_rate_constant_per_second": {"r²SCAN+rVV10": [11.8, 12.8, "at once", "at once"], "rev-vdW-DF2": [12.6, "at once", "at once", "at once"], "optB88-vdW": [10.5, 11.8, 12.6, 13.2], "HSE06-D3(BJ)": [11.5, 12.6, "at once", "at once"], "ωB97M-V": [11.4, 12.5, "at once", "at once"], "spread": [2.1, null, null, null]}}, "log10_share_of_sites_taken_if_it_did_not_react": {"r²SCAN+rVV10": [-7.4, -8.4, -9.1, -9.6], "rev-vdW-DF2": [-8.1, -9.1, -9.7, -10.1], "optB88-vdW": [-6.1, -7.4, -8.2, -8.9], "HSE06-D3(BJ)": [-7.1, -8.2, -9.0, -9.5], "ωB97M-V": [-7.0, -8.2, -8.9, -9.4], "spread": [2.0, 1.7, 1.5, 1.2]}}, "reactions": [{"equation": "NH₂* + BuSH → SBu* + NH₃", "vibrations": "calculated", "over_its_transition_state_from_the_bound_molecule": {"log10_prefactor_per_second_at_250_C": 13.0, "arrhenius_activation_energy_eV_at_250_C": {"r²SCAN+rVV10": 2.03, "rev-vdW-DF2": 1.93, "optB88-vdW": 1.96, "HSE06-D3(BJ)": 2.05}, "log10_rate_constant_per_second": {"r²SCAN+rVV10": [-11.3, -6.6, -3.5, -1.2], "rev-vdW-DF2": [-10.0, -5.6, -2.6, -0.5], "optB88-vdW": [-10.3, -5.9, -2.9, -0.7], "HSE06-D3(BJ)": [-11.4, -6.8, -3.6, -1.3], "spread": [1.4, 1.2, 1.0, 0.8]}}, "log10_reverse_rate_constant_per_second": {"r²SCAN+rVV10": [-6.3, -3.0, -0.7, 0.9], "rev-vdW-DF2": [-5.8, -2.6, -0.4, 1.1], "optB88-vdW": [-5.2, -2.1, 0.0, 1.5], "HSE06-D3(BJ)": [-8.6, -4.9, -2.3, -0.5], "spread": [3.4, 2.8, 2.3, 2.0]}, "desorption_of_its_by_product": {"log10_prefactor_per_second_at_250_C": 13.7, "arrhenius_activation_energy_eV_at_250_C": {"r²SCAN+rVV10": 0.16, "rev-vdW-DF2": 0.15, "optB88-vdW": 0.21, "HSE06-D3(BJ)": 0.17}, "log10_rate_constant_per_second": {"r²SCAN+rVV10": [11.7, 12.1, 12.3, 12.5], "rev-vdW-DF2": [11.8, 12.2, 12.4, 12.6], "optB88-vdW": [11.2, 11.7, 12.0, 12.2], "HSE06-D3(BJ)": [11.7, 12.1, 12.3, 12.5], "spread": [0.6, 0.5, 0.4, 0.4]}}, "log10_chance_that_a_colliding_molecule_reacts_before_it_leaves": {"r²SCAN+rVV10": [-23.1, -19.4, -17.0, -15.2], "rev-vdW-DF2": [-22.6, -19.1, -16.6, -14.9], "optB88-vdW": [-20.8, -17.6, -15.4, -13.8], "HSE06-D3(BJ)": [-23.0, -19.4, -16.9, -15.1], "spread": [2.3, 1.8, 1.6, 1.4]}, "log10_rate_per_site_per_second": {"r²SCAN+rVV10": [-18.6, -15.1, -12.6, -10.8], "rev-vdW-DF2": [-18.1, -14.7, -12.3, -10.6], "optB88-vdW": [-16.4, -13.3, -11.1, -9.5], "HSE06-D3(BJ)": [-18.6, -15.0, -12.6, -10.8], "spread": [2.2, 1.8, 1.5, 1.3]}}]}, "notes_on_the_results": {"doubts": ["The slab is undoped, so the field of the crystal's spontaneous polarisation isn't screened by carriers. Its lowest empty level lies at its back, which narrows its gap and can take an adsorbate's electron."]}, "run_times": ["placing of the adsorbate's starts, by geometry alone: 5 s on 4 vCPUs (AMD EPYC).", "relaxations with a learned potential, and not DFT, 2 runs (159 atoms): 2 to 32 s each on one shared H100.", "anneals by molecular dynamics, and relaxations with a learned potential, and not DFT, 2 runs (155 to 159 atoms): 34 to 65 s each on one shared H100.", "search for poses with the learned potential PET-MAD-S 1.6.0 and D3 (159 atoms): 1,550 s on 16 vCPUs (AMD EPYC).", "r²SCAN+rVV10 relaxation, with the learned potential PET-MAD choosing the steps, 11 runs (144 to 159 atoms): 23 to 77 s each on 16 vCPUs (AMD EPYC).", "r²SCAN+rVV10 single point, with a search for lower electronic states, 12 runs (144 to 159 atoms): 42 to 71 s each on 16 vCPUs (AMD EPYC, Intel Xeon).", "r²SCAN+rVV10 relaxation of a molecule in the DFT code, with the learned potential PET-MAD choosing the steps, 2 runs (4 to 15 atoms): 24 to 30 s each on 8 vCPUs (AMD EPYC).", "r²SCAN+rVV10 single point of a molecule in the DFT code, with a search for lower electronic states, 2 runs (4 to 15 atoms): 27 to 36 s each on 8 vCPUs (AMD EPYC).", "search for the step's paths with the learned potential PET-MAD and D3(BJ) (159 atoms): 14,053 s on 16 vCPUs (AMD EPYC).", "first guesses at the step's saddles with the learned potential PET-MAD and D3(BJ) (159 atoms): 647 s on 16 vCPUs (AMD EPYC).", "searches for saddles and their ends with a learned potential, and not DFT, 3 runs (159 atoms): 26 to 429 s each on one shared H100.", "turning groups about their bonds, with no energies: 3 s on 4 vCPUs (AMD EPYC).", "checks of the proposed structures with the learned potential PET-MAD and D3(BJ) (159 atoms): 256 s on 8 vCPUs (AMD EPYC).", "r²SCAN+rVV10 search for saddles and their ends in the DFT code, with the learned potential PET-MAD choosing the steps (159 atoms): 1,197 s on 16 vCPUs (AMD EPYC).", "rev-vdW-DF2 single point of a molecule in the DFT code, with a search for lower electronic states, 2 runs (4 to 15 atoms): 18 to 20 s each on 8 vCPUs (AMD EPYC).", "optB88-vdW single point of a molecule in the DFT code, with a search for lower electronic states, 2 runs (4 to 15 atoms): 18 to 19 s each on 8 vCPUs (AMD EPYC).", "HSE06-D3(BJ) single point of a molecule in the DFT code, with a search for lower electronic states, 2 runs (4 to 15 atoms): 18 to 35 s each on 8 vCPUs (AMD EPYC).", "rev-vdW-DF2 single point, with a search for lower electronic states, 2 runs (144 to 159 atoms): 28 to 52 s each on 16 vCPUs (AMD EPYC, Intel Xeon).", "optB88-vdW single point, with a search for lower electronic states, 2 runs (144 to 159 atoms): 27 to 59 s each on 16 vCPUs (AMD EPYC).", "HSE06-D3(BJ) single point, with a search for lower electronic states (144 atoms): 23 s on one H200.", "rev-vdW-DF2 single points on 5 structures in the DFT code, with a search for lower electronic states (159 atoms): 292 s on 16 vCPUs (AMD EPYC).", "optB88-vdW single points on 5 structures in the DFT code, with a search for lower electronic states (159 atoms): 342 s on 16 vCPUs (AMD EPYC).", "HSE06-D3(BJ) single points on 5 structures in the DFT code, with a search for lower electronic states (159 atoms): 80 s on one H200.", "r²SCAN+rVV10 force constants by finite differences in the DFT code, 9 runs (144 to 159 atoms): 188 to 782 s each on 16 vCPUs (AMD EPYC, Intel Xeon).", "r²SCAN+rVV10 force constants by finite differences in the DFT code, 2 runs (4 to 15 atoms): 74 to 335 s each on 8 vCPUs (AMD EPYC).", "ωB97M-V single point, with a search for lower electronic states, 2 runs (144 to 159 atoms): 23 to 26 s each on one H200.", "ωB97M-V single point of a molecule in the DFT code, with a search for lower electronic states (15 atoms): 89 s on 8 vCPUs (AMD EPYC).", "HSE06-D3(BJ) single point, with a search for lower electronic states (159 atoms): 16 s on one H100."]}